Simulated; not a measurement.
{"formula": "K3Zr(SO4)F5·H2O", "space_group": "P2_1/c", "property": "electric field gradients and quadrupole couplings", "method": {"name": "r²SCAN", "program": "dft", "known_error": "In our tests on 74 crystals, 83 quadrupole couplings of various elements lay typically 10% from the measured ones, and within 25% four times in five, though small ones can be far off."}, "notes": ["The gradients are for atoms at rest. Vzz is the tensor's principal value of largest size. A coupling is the size of eQVzz/h, for the isotope's tabulated quadrupole moment Q (Stone, IAEA, INDC(NDS)-0833, 2021). A site's number counts its element's sites in the structure's order.", "Our tests had no ²H. Where water or a CH₃, NH₃ or NH₄ group turns, a measured coupling is an average, and can be far smaller.", "The remaining notes are on the crystal's structure and ground state.", "The gap in r²SCAN is typically 20 to 30% too narrow, by our tests."], "caution": "Some of these results are doubtful; see the notes after them.", "values": {"sites": {"K1": {"Vzz_1e21_V_per_m2": 0.67, "asymmetry": 0.29, "Vzz_axis": "at 88° to its shortest bond (to F)", "isotope": "39K", "quadrupole_coupling_size_MHz": 0.978, "highest_NQR_line_MHz": 0.495}, "K2": {"Vzz_1e21_V_per_m2": -1.53, "asymmetry": 0.48, "Vzz_axis": "at 52° to its shortest bond (to F)", "isotope": "39K", "quadrupole_coupling_size_MHz": 2.23, "highest_NQR_line_MHz": 1.16}, "K3": {"Vzz_1e21_V_per_m2": -1.85, "asymmetry": 0.43, "Vzz_axis": "at 46° to its shortest bond (to F)", "isotope": "39K", "quadrupole_coupling_size_MHz": 2.69, "highest_NQR_line_MHz": 1.39}, "Zr": {"Vzz_1e21_V_per_m2": -7.0, "asymmetry": 0.96, "isotope": "91Zr", "quadrupole_coupling_size_MHz": 29.8, "highest_NQR_line_MHz": 7.92}, "H1": {"Vzz_1e21_V_per_m2": 3.81, "asymmetry": 0.12, "isotope": "2H", "quadrupole_coupling_size_MHz": 0.263, "highest_NQR_line_MHz": 0.205}, "H2": {"Vzz_1e21_V_per_m2": 3.94, "asymmetry": 0.12, "isotope": "2H", "quadrupole_coupling_size_MHz": 0.272, "highest_NQR_line_MHz": 0.212}, "S": {"Vzz_1e21_V_per_m2": 2.8, "asymmetry": 0.85, "isotope": "33S", "quadrupole_coupling_size_MHz": 4.69, "highest_NQR_line_MHz": 2.61}, "O1": {"Vzz_1e21_V_per_m2": 13.0, "asymmetry": 0.3, "isotope": "17O", "quadrupole_coupling_size_MHz": 8.02, "highest_NQR_line_MHz": 2.36}, "O2": {"Vzz_1e21_V_per_m2": 12.6, "asymmetry": 0.16, "isotope": "17O", "quadrupole_coupling_size_MHz": 7.81, "highest_NQR_line_MHz": 2.33}, "O3": {"Vzz_1e21_V_per_m2": 12.5, "asymmetry": 0.23, "isotope": "17O", "quadrupole_coupling_size_MHz": 7.77, "highest_NQR_line_MHz": 2.31}, "O4": {"Vzz_1e21_V_per_m2": 12.8, "asymmetry": 0.14, "isotope": "17O", "quadrupole_coupling_size_MHz": 7.94, "highest_NQR_line_MHz": 2.37}, "O5": {"Vzz_1e21_V_per_m2": -14.5, "asymmetry": 0.82, "isotope": "17O", "quadrupole_coupling_size_MHz": 8.97, "highest_NQR_line_MHz": 2.45}, "F1": {"Vzz_1e21_V_per_m2": 3.03, "asymmetry": 0.66}, "F2": {"Vzz_1e21_V_per_m2": 3.98, "asymmetry": 0.3}, "F3": {"Vzz_1e21_V_per_m2": 4.46, "asymmetry": 0.77}, "F4": {"Vzz_1e21_V_per_m2": -3.02, "asymmetry": 0.92}, "F5": {"Vzz_1e21_V_per_m2": 4.75, "asymmetry": 0.63}}}, "structure": {"cell": {"a": 6.69, "b": 16.689, "c": 10.967, "beta": 127.45}, "sites": [["K", "4e", 0.0652, 0.1182, 0.4694], ["K", "4e", 0.2934, 0.1625, 0.1847], ["K", "4e", 0.4157, 0.6168, 0.5451], ["Zr", "4e", 0.2247, 0.6937, 0.801], ["H", "4e", 0.4033, 0.5515, 0.0648], ["H", "4e", 0.4814, 0.5091, 0.8036], ["S", "4e", 0.0255, 0.039, 0.829], ["O", "4e", 0.04, 0.0923, 0.7238], ["O", "4e", 0.0452, 0.0428, 0.2286], ["O", "4e", 0.1842, 0.5793, 0.677], ["O", "4e", 0.26, 0.0421, 0.9853], ["O", "4e", 0.3659, 0.5211, 0.1244], ["F", "4e", 0.0996, 0.222, 0.9035], ["F", "4e", 0.1144, 0.7397, 0.9227], ["F", "4e", 0.3016, 0.6884, 0.3027], ["F", "4e", 0.4866, 0.6377, 0.0037], ["F", "4e", 0.4889, 0.192, 0.7172]], "relaxed_in": "r²SCAN", "starting_structure": "a calculated one from the Materials Project"}, "ground_state": {"method": "r²SCAN", "program": "dft", "energy_above_hull_meV_per_atom": 2, "magnetic_order": "none"}, "notes_on_the_results": {"notes": ["Where the asymmetry is near 1, Vzz's sign and axis say little."]}, "run_times": {"this_property": ["r²SCAN single point with electric field gradients (68 atoms, 48 k-points): 66 s on 16 vCPUs (Intel Xeon)."]}}